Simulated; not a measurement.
{"series": "N on the O site of amorphous SiO₂ in a stack of SiO₂ on the polar faces of GaN, by its depth at interface 1, the Ga face, (0001), of GaN under SiO₂", "what_changes": "its depth, and with it the local bonds and strain, and the potential of any built-in field, which in a glass is an accident of this small cell", "about": "These values are gathered from the members' own records, and the series may have further members that aren't given here. A pair of members is compared in the methods that have both. The methods disagree on it if two put it in opposite orders, each by more than any stated margin, and it's otherwise too close to tell if one is within that margin. Signs are counted likewise. A percentage is null where the mean size is within the margin. Agreement between methods doesn't show that they're right.", "quantities": [{"quantity": "the level +3/+2, in eV over the valence edge of GaN", "methods_and_checks": ["Plane-wave PAW DFT, with waves that fade out about a cutoff of 510 eV and end at 561, the one k-point (¼, ¼, ¼) and 0.01 eV of Gaussian smearing. The meta-GGA r²SCAN and the screened hybrid HSE06 each relaxed all the atoms, at a fixed lattice. Each cell is a periodic stack of 200 to 350 atoms or so, and a charge's images are corrected for in a model of layered dielectrics. Each charge has the lowest form that a search found near that site with the charge kept at the defect. Where a level lies outside the stack's gap, one of its charges is only metastable, and may lie several eV over a form that gives its carrier to the bands. A layer's band edges are calculated apart, in the same functional on a k-mesh, and lined up by the potential at its inner atoms. They are the bulk material's, and lack a thin layer's confinement, though a monolayer's are those of the lone sheet. A crystal's have r²SCAN's shift from spin–orbit coupling, which nothing else has, and a glass's lie in the tails of its bands. Against 10 measured levels of dangling bonds at Si and SiC under SiO₂, HSE06 was 0.58 eV off on average (28% of the gap). That failed our check, as it did no better between like cases than predicting no change. On Si its +1/0 levels were on average 0.31 eV too low (28%), and its 0/−1 levels 0.13 eV too high (12%). On SiC those of a C adatom over a second-layer C, which may not be the measured centre, were 2.01 eV too high (62%). On the hollow site, which was tried afterwards, its +1/0 level was 0.43 eV too low (13%), and its 0/−1 level 0.92 eV too high (28%). Against 46 measured levels of main-group defects in bulk crystals, placed in the middle of such stacks' channels, HSE06 gave a value for 43, and was 0.13 eV off on average (7% of the gap). That missed our marks, but beat predicting no change between like cases. Against 24 measured levels of transition metals placed likewise, HSE06 was 0.18 eV off on average (13% of the gap). That passed our check. Against 9 measured levels in insulators, which are less surely assigned, HSE06 gave a value for 7, and was 0.54 eV off on average (8% of the insulator's calculated gap), mostly too low. That missed our marks, but beat predicting no change between like cases. Against 36 measured valence offsets at insulators, HSE06 was 0.73 eV off on average (36% of their size), mostly too low. That missed our marks, but beat predicting no change between like cases. HSE06's isotropic hyperfine couplings were a median of 22% from 9 measured ones. That missed our marks, but beat predicting no change between like cases."], "members": [{"member": "0.7 Å into the amorphous SiO₂ from interface 1, the Ga face, (0001), of GaN under SiO₂ (at O153, which was bonded to two Ga and one Si)", "note": "In r²SCAN the search found a lower electronic state for charge +3, whose energy is given without a relaxation of its own. In HSE06 these atoms have left their sites in the clean stack, by up to 3.8 Å: in charge +5 and +4, N267, Si185 and O238; in charge +3 and +2, Si185 and O238. The energies and levels of such a charge include that rearrangement. A cell of twice the area moves HSE06's energy of charge +5 by -0.25 eV and +4 by -0.17 eV, so the values aren't converged to better than that.", "HSE06": -0.55, "HISS": -0.23, "TASK": -1.07, "r²SCAN": -1.13}, {"member": "1.3 Å into the amorphous SiO₂ from interface 1, the Ga face, (0001), of GaN under SiO₂ (at O241, which was bonded to one Ga and one Si)", "note": "In HSE06 these two charges are never the lowest together. In HSE06 these atoms have left their sites in the clean stack, by up to 3.1 Å: in charge +3 and +2, N134 and O261. The energies and levels of such a charge include that rearrangement. A cell of twice the area moves HSE06's energy of charge +3 by +0.20 eV, so the values aren't converged to better than that.", "HSE06": 1.56, "HISS": 1.93, "TASK": 1.09, "r²SCAN": 0.88}, {"member": "2.3 Å into the amorphous SiO₂ from interface 1, the Ga face, (0001), of GaN under SiO₂ (at O263, which was bonded to two Si)", "HSE06": 0.42, "HISS": 0.8, "TASK": -0.2, "r²SCAN": -0.15}], "agreement": {"margin": 0.05, "HISS against HSE06": {"on_each_member's_sign": {"agree": 3, "disagree": 0}, "on_each_pair's_order": {"agree": 3, "disagree": 0}, "mean_difference": 0.357, "mean_absolute_difference_as_percent_of_the_mean_size": 42.3, "mean_absolute_difference_in_changes_between_members_as_percent_of_their_mean_size": 2.8}, "TASK against HSE06": {"on_each_member's_sign": {"agree": 2, "disagree": 1}, "on_each_pair's_order": {"agree": 3, "disagree": 0}, "mean_difference": -0.537, "mean_absolute_difference_as_percent_of_the_mean_size": 63.6, "mean_absolute_difference_in_changes_between_members_as_percent_of_their_mean_size": 7.1}, "r²SCAN against HSE06": {"on_each_member's_sign": {"agree": 2, "disagree": 1}, "on_each_pair's_order": {"agree": 3, "disagree": 0}, "mean_difference": -0.61, "mean_absolute_difference_as_percent_of_the_mean_size": 72.3, "mean_absolute_difference_in_changes_between_members_as_percent_of_their_mean_size": 5.2}}}, {"quantity": "the level +2/+1, in eV over the valence edge of GaN", "methods_and_checks": ["Plane-wave PAW DFT, with waves that fade out about a cutoff of 510 eV and end at 561, the one k-point (¼, ¼, ¼) and 0.01 eV of Gaussian smearing. The meta-GGA r²SCAN and the screened hybrid HSE06 each relaxed all the atoms, at a fixed lattice. Each cell is a periodic stack of 200 to 350 atoms or so, and a charge's images are corrected for in a model of layered dielectrics. Each charge has the lowest form that a search found near that site with the charge kept at the defect. Where a level lies outside the stack's gap, one of its charges is only metastable, and may lie several eV over a form that gives its carrier to the bands. A layer's band edges are calculated apart, in the same functional on a k-mesh, and lined up by the potential at its inner atoms. They are the bulk material's, and lack a thin layer's confinement, though a monolayer's are those of the lone sheet. A crystal's have r²SCAN's shift from spin–orbit coupling, which nothing else has, and a glass's lie in the tails of its bands. Against 10 measured levels of dangling bonds at Si and SiC under SiO₂, HSE06 was 0.58 eV off on average (28% of the gap). That failed our check, as it did no better between like cases than predicting no change. On Si its +1/0 levels were on average 0.31 eV too low (28%), and its 0/−1 levels 0.13 eV too high (12%). On SiC those of a C adatom over a second-layer C, which may not be the measured centre, were 2.01 eV too high (62%). On the hollow site, which was tried afterwards, its +1/0 level was 0.43 eV too low (13%), and its 0/−1 level 0.92 eV too high (28%). Against 46 measured levels of main-group defects in bulk crystals, placed in the middle of such stacks' channels, HSE06 gave a value for 43, and was 0.13 eV off on average (7% of the gap). That missed our marks, but beat predicting no change between like cases. Against 24 measured levels of transition metals placed likewise, HSE06 was 0.18 eV off on average (13% of the gap). That passed our check. Against 9 measured levels in insulators, which are less surely assigned, HSE06 gave a value for 7, and was 0.54 eV off on average (8% of the insulator's calculated gap), mostly too low. That missed our marks, but beat predicting no change between like cases. Against 36 measured valence offsets at insulators, HSE06 was 0.73 eV off on average (36% of their size), mostly too low. That missed our marks, but beat predicting no change between like cases. HSE06's isotropic hyperfine couplings were a median of 22% from 9 measured ones. That missed our marks, but beat predicting no change between like cases."], "members": [{"member": "0.7 Å into the amorphous SiO₂ from interface 1, the Ga face, (0001), of GaN under SiO₂ (at O153, which was bonded to two Ga and one Si)", "note": "In r²SCAN the search found a lower electronic state for charge +3, whose energy is given without a relaxation of its own. In HSE06 these atoms have left their sites in the clean stack, by up to 3.8 Å: in charge +5 and +4, N267, Si185 and O238; in charge +3 and +2, Si185 and O238. The energies and levels of such a charge include that rearrangement. A cell of twice the area moves HSE06's energy of charge +5 by -0.25 eV and +4 by -0.17 eV, so the values aren't converged to better than that.", "HSE06": 0.59, "HISS": 0.87, "TASK": 0.1, "r²SCAN": -0.08}, {"member": "1.3 Å into the amorphous SiO₂ from interface 1, the Ga face, (0001), of GaN under SiO₂ (at O241, which was bonded to one Ga and one Si)", "note": "In HSE06 these two charges are never the lowest together. In HSE06 these atoms have left their sites in the clean stack, by up to 3.1 Å: in charge +3 and +2, N134 and O261. The energies and levels of such a charge include that rearrangement. A cell of twice the area moves HSE06's energy of charge +3 by +0.20 eV, so the values aren't converged to better than that.", "HSE06": 0.83, "HISS": 0.89, "TASK": -0.24, "r²SCAN": 0.12}, {"member": "2.3 Å into the amorphous SiO₂ from interface 1, the Ga face, (0001), of GaN under SiO₂ (at O263, which was bonded to two Si)", "note": "In HSE06 these two charges are never the lowest together. ", "HSE06": 1.43, "HISS": 1.5, "TASK": 0.4, "r²SCAN": 0.56}, {"member": "5.8 Å into the amorphous SiO₂ from interface 1, the Ga face, (0001), of GaN under SiO₂ (at O218, which was bonded to two Si)", "note": "The starts as nitrite, in charge +5, lay too high to count or didn't keep that charge at the defect, in HSE06 too.", "HSE06": 0.34, "HISS": 0.51, "TASK": -0.7, "r²SCAN": -0.39}], "agreement": {"margin": 0.05, "HISS against HSE06": {"on_each_member's_sign": {"agree": 4, "disagree": 0}, "on_each_pair's_order": {"agree": 5, "disagree": 0, "too_close_to_tell": 1}, "mean_difference": 0.145, "mean_absolute_difference_as_percent_of_the_mean_size": 18.2, "mean_absolute_difference_in_changes_between_members_as_percent_of_their_mean_size": 21.7}, "TASK against HSE06": {"on_each_member's_sign": {"agree": 2, "disagree": 2}, "on_each_pair's_order": {"agree": 5, "disagree": 1}, "mean_difference": -0.907, "mean_absolute_difference_as_percent_of_the_mean_size": 113.8, "mean_absolute_difference_in_changes_between_members_as_percent_of_their_mean_size": 49.9}, "r²SCAN against HSE06": {"on_each_member's_sign": {"agree": 2, "disagree": 2}, "on_each_pair's_order": {"agree": 6, "disagree": 0}, "mean_difference": -0.745, "mean_absolute_difference_as_percent_of_the_mean_size": 93.4, "mean_absolute_difference_in_changes_between_members_as_percent_of_their_mean_size": 17.7}}}, {"quantity": "the level +1/0, in eV over the valence edge of GaN", "methods_and_checks": ["Plane-wave PAW DFT, with waves that fade out about a cutoff of 510 eV and end at 561, the one k-point (¼, ¼, ¼) and 0.01 eV of Gaussian smearing. The meta-GGA r²SCAN and the screened hybrid HSE06 each relaxed all the atoms, at a fixed lattice. Each cell is a periodic stack of 200 to 350 atoms or so, and a charge's images are corrected for in a model of layered dielectrics. Each charge has the lowest form that a search found near that site with the charge kept at the defect. Where a level lies outside the stack's gap, one of its charges is only metastable, and may lie several eV over a form that gives its carrier to the bands. A layer's band edges are calculated apart, in the same functional on a k-mesh, and lined up by the potential at its inner atoms. They are the bulk material's, and lack a thin layer's confinement, though a monolayer's are those of the lone sheet. A crystal's have r²SCAN's shift from spin–orbit coupling, which nothing else has, and a glass's lie in the tails of its bands. Against 10 measured levels of dangling bonds at Si and SiC under SiO₂, HSE06 was 0.58 eV off on average (28% of the gap). That failed our check, as it did no better between like cases than predicting no change. On Si its +1/0 levels were on average 0.31 eV too low (28%), and its 0/−1 levels 0.13 eV too high (12%). On SiC those of a C adatom over a second-layer C, which may not be the measured centre, were 2.01 eV too high (62%). On the hollow site, which was tried afterwards, its +1/0 level was 0.43 eV too low (13%), and its 0/−1 level 0.92 eV too high (28%). Against 46 measured levels of main-group defects in bulk crystals, placed in the middle of such stacks' channels, HSE06 gave a value for 43, and was 0.13 eV off on average (7% of the gap). That missed our marks, but beat predicting no change between like cases. Against 24 measured levels of transition metals placed likewise, HSE06 was 0.18 eV off on average (13% of the gap). That passed our check. Against 9 measured levels in insulators, which are less surely assigned, HSE06 gave a value for 7, and was 0.54 eV off on average (8% of the insulator's calculated gap), mostly too low. That missed our marks, but beat predicting no change between like cases. Against 36 measured valence offsets at insulators, HSE06 was 0.73 eV off on average (36% of their size), mostly too low. That missed our marks, but beat predicting no change between like cases. HSE06's isotropic hyperfine couplings were a median of 22% from 9 measured ones. That missed our marks, but beat predicting no change between like cases."], "members": [{"member": "0.7 Å into the amorphous SiO₂ from interface 1, the Ga face, (0001), of GaN under SiO₂ (at O153, which was bonded to two Ga and one Si)", "note": "In r²SCAN the search found a lower electronic state for charge +3, whose energy is given without a relaxation of its own. In HSE06 these atoms have left their sites in the clean stack, by up to 3.8 Å: in charge +5 and +4, N267, Si185 and O238; in charge +3 and +2, Si185 and O238. The energies and levels of such a charge include that rearrangement. A cell of twice the area moves HSE06's energy of charge +5 by -0.25 eV and +4 by -0.17 eV, so the values aren't converged to better than that.", "HSE06": 0.77, "HISS": 1.14, "TASK": -0.08, "r²SCAN": 0.07}, {"member": "1.3 Å into the amorphous SiO₂ from interface 1, the Ga face, (0001), of GaN under SiO₂ (at O241, which was bonded to one Ga and one Si)", "note": "In HSE06 these two charges are never the lowest together. In HSE06 these atoms have left their sites in the clean stack, by up to 3.1 Å: in charge +3 and +2, N134 and O261. The energies and levels of such a charge include that rearrangement. A cell of twice the area moves HSE06's energy of charge +3 by +0.20 eV, so the values aren't converged to better than that.", "HSE06": 0.97, "HISS": 1.46, "TASK": 0.65, "r²SCAN": 0.42}, {"member": "2.3 Å into the amorphous SiO₂ from interface 1, the Ga face, (0001), of GaN under SiO₂ (at O263, which was bonded to two Si)", "note": "In HSE06 these two charges are never the lowest together. ", "HSE06": 0.3, "HISS": 0.76, "TASK": -0.17, "r²SCAN": -0.23}, {"member": "5.8 Å into the amorphous SiO₂ from interface 1, the Ga face, (0001), of GaN under SiO₂ (at O218, which was bonded to two Si)", "note": "The starts as nitrite, in charge +5, lay too high to count or didn't keep that charge at the defect, in HSE06 too.", "HSE06": 0.38, "HISS": 0.79, "TASK": 0.06, "r²SCAN": -0.12}], "agreement": {"margin": 0.05, "HISS against HSE06": {"on_each_member's_sign": {"agree": 4, "disagree": 0}, "on_each_pair's_order": {"agree": 5, "disagree": 0, "too_close_to_tell": 1}, "mean_difference": 0.432, "mean_absolute_difference_as_percent_of_the_mean_size": 71.5, "mean_absolute_difference_in_changes_between_members_as_percent_of_their_mean_size": 17.1}, "TASK against HSE06": {"on_each_member's_sign": {"agree": 2, "disagree": 2}, "on_each_pair's_order": {"agree": 5, "disagree": 1}, "mean_difference": -0.49, "mean_absolute_difference_as_percent_of_the_mean_size": 81.0, "mean_absolute_difference_in_changes_between_members_as_percent_of_their_mean_size": 72.5}, "r²SCAN against HSE06": {"on_each_member's_sign": {"agree": 2, "disagree": 2}, "on_each_pair's_order": {"agree": 6, "disagree": 0}, "mean_difference": -0.57, "mean_absolute_difference_as_percent_of_the_mean_size": 94.2, "mean_absolute_difference_in_changes_between_members_as_percent_of_their_mean_size": 25.8}}}, {"quantity": "the level 0/−1, in eV over the valence edge of GaN", "methods_and_checks": ["Plane-wave PAW DFT, with waves that fade out about a cutoff of 510 eV and end at 561, the one k-point (¼, ¼, ¼) and 0.01 eV of Gaussian smearing. The meta-GGA r²SCAN and the screened hybrid HSE06 each relaxed all the atoms, at a fixed lattice. Each cell is a periodic stack of 200 to 350 atoms or so, and a charge's images are corrected for in a model of layered dielectrics. Each charge has the lowest form that a search found near that site with the charge kept at the defect. Where a level lies outside the stack's gap, one of its charges is only metastable, and may lie several eV over a form that gives its carrier to the bands. A layer's band edges are calculated apart, in the same functional on a k-mesh, and lined up by the potential at its inner atoms. They are the bulk material's, and lack a thin layer's confinement, though a monolayer's are those of the lone sheet. A crystal's have r²SCAN's shift from spin–orbit coupling, which nothing else has, and a glass's lie in the tails of its bands. Against 10 measured levels of dangling bonds at Si and SiC under SiO₂, HSE06 was 0.58 eV off on average (28% of the gap). That failed our check, as it did no better between like cases than predicting no change. On Si its +1/0 levels were on average 0.31 eV too low (28%), and its 0/−1 levels 0.13 eV too high (12%). On SiC those of a C adatom over a second-layer C, which may not be the measured centre, were 2.01 eV too high (62%). On the hollow site, which was tried afterwards, its +1/0 level was 0.43 eV too low (13%), and its 0/−1 level 0.92 eV too high (28%). Against 46 measured levels of main-group defects in bulk crystals, placed in the middle of such stacks' channels, HSE06 gave a value for 43, and was 0.13 eV off on average (7% of the gap). That missed our marks, but beat predicting no change between like cases. Against 24 measured levels of transition metals placed likewise, HSE06 was 0.18 eV off on average (13% of the gap). That passed our check. Against 9 measured levels in insulators, which are less surely assigned, HSE06 gave a value for 7, and was 0.54 eV off on average (8% of the insulator's calculated gap), mostly too low. That missed our marks, but beat predicting no change between like cases. Against 36 measured valence offsets at insulators, HSE06 was 0.73 eV off on average (36% of their size), mostly too low. That missed our marks, but beat predicting no change between like cases. HSE06's isotropic hyperfine couplings were a median of 22% from 9 measured ones. That missed our marks, but beat predicting no change between like cases."], "members": [{"member": "0.7 Å into the amorphous SiO₂ from interface 1, the Ga face, (0001), of GaN under SiO₂ (at O153, which was bonded to two Ga and one Si)", "note": "In r²SCAN the search found a lower electronic state for charge +3, whose energy is given without a relaxation of its own. In HSE06 these atoms have left their sites in the clean stack, by up to 3.8 Å: in charge +5 and +4, N267, Si185 and O238; in charge +3 and +2, Si185 and O238. The energies and levels of such a charge include that rearrangement. A cell of twice the area moves HSE06's energy of charge +5 by -0.25 eV and +4 by -0.17 eV, so the values aren't converged to better than that.", "HSE06": 1.95, "HISS": 2.47, "TASK": 1.43, "r²SCAN": 1.44}, {"member": "1.3 Å into the amorphous SiO₂ from interface 1, the Ga face, (0001), of GaN under SiO₂ (at O241, which was bonded to one Ga and one Si)", "note": "In HSE06 these atoms have left their sites in the clean stack, by up to 3.1 Å: in charge +3 and +2, N134 and O261. The energies and levels of such a charge include that rearrangement. A cell of twice the area moves HSE06's energy of charge +3 by +0.20 eV, so the values aren't converged to better than that.", "HSE06": 2.05, "HISS": 2.72, "TASK": 1.33, "r²SCAN": 1.49}, {"member": "2.3 Å into the amorphous SiO₂ from interface 1, the Ga face, (0001), of GaN under SiO₂ (at O263, which was bonded to two Si)", "HSE06": 1.98, "HISS": 2.74, "TASK": 1.22, "r²SCAN": 1.37}, {"member": "5.8 Å into the amorphous SiO₂ from interface 1, the Ga face, (0001), of GaN under SiO₂ (at O218, which was bonded to two Si)", "note": "The starts as nitrite, in charge +5, lay too high to count or didn't keep that charge at the defect, in HSE06 too.", "HSE06": 2.68, "HISS": 3.21, "TASK": 2.17, "r²SCAN": 2.13}], "agreement": {"margin": 0.05, "HISS against HSE06": {"on_each_member's_sign": {"agree": 4, "disagree": 0}, "on_each_pair's_order": {"agree": 4, "disagree": 0, "too_close_to_tell": 2}, "mean_difference": 0.62, "mean_absolute_difference_as_percent_of_the_mean_size": 28.6, "mean_absolute_difference_in_changes_between_members_as_percent_of_their_mean_size": 38.1}, "TASK against HSE06": {"on_each_member's_sign": {"agree": 4, "disagree": 0}, "on_each_pair's_order": {"agree": 4, "disagree": 1, "too_close_to_tell": 1}, "mean_difference": -0.627, "mean_absolute_difference_as_percent_of_the_mean_size": 29.0, "mean_absolute_difference_in_changes_between_members_as_percent_of_their_mean_size": 42.0}, "r²SCAN against HSE06": {"on_each_member's_sign": {"agree": 4, "disagree": 0}, "on_each_pair's_order": {"agree": 4, "disagree": 0, "too_close_to_tell": 2}, "mean_difference": -0.557, "mean_absolute_difference_as_percent_of_the_mean_size": 25.8, "mean_absolute_difference_in_changes_between_members_as_percent_of_their_mean_size": 13.7}}}, {"quantity": "the formation energy of charge +3, in eV, with atoms exchanged with their elements and the Fermi level at the valence edge of GaN"}, {"quantity": "the formation energy of charge +2, in eV, with atoms exchanged with their elements and the Fermi level at the valence edge of GaN"}, {"quantity": "the formation energy of charge +1, in eV, with atoms exchanged with their elements and the Fermi level at the valence edge of GaN"}, {"quantity": "the formation energy of charge 0, in eV, with atoms exchanged with their elements"}, {"quantity": "the formation energy of charge −1, in eV, with atoms exchanged with their elements and the Fermi level at the valence edge of GaN"}]}